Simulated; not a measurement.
{"formula": "KBe4SbO7", "space_group": "P6_3mc", "property": "refractive index and optical absorption", "method": {"name": "r²SCAN by independent particles, moved to HSE06's gap, without excitons, local fields, phonons or spin–orbit coupling", "program": "dft", "known_error": "In our tests on 54 crystals with direct gaps over 1.2 eV, it missed the refractive index measured below the gap by 3% on average, while Abbe numbers were about a quarter too high, and absorption near the edge was often only half the measured."}, "notes": ["If p, d or f levels of Sb form a band edge, spin–orbit coupling mixes them, which can brighten a weak or forbidden transition, though not one that parity forbids, and can shrink the spread between polarisations.", "The remaining notes are on the crystal's structure and ground state.", "The gap in r²SCAN is typically 20 to 30% too narrow, by our tests."], "structure": {"cell": {"a": 5.479, "c": 8.936}, "sites": [["K", "2b", "1/3", "2/3", 0], ["Be", "2a", 0, 0, 0.0639], ["Be", "6c", 0.1659, 0.8341, 0.3119], ["Sb", "2b", "1/3", "2/3", 0.6248], ["O", "2a", 0, 0, 0.25], ["O", "6c", 0.1616, 0.8384, 0.4967], ["O", "6c", 0.4956, 0.5044, 0.2535]], "relaxed_in": "r²SCAN", "starting_structure": "a guess, made by putting other elements into another crystal's structure, and relaxing or resizing it with learned potentials"}, "values": {"refractive_index_at_long_wavelengths": 1.76, "electronic_permittivity": 3.11, "refractive_index_at_589_nm": 1.78, "birefringence_at_long_wavelengths": 0.0, "birefringence_at_589_nm": 0.0, "abbe_number": 68, "onset_of_direct_absorption_at_1_per_μm_eV": 6.05, "onset_above_band_gap_eV": 0.52, "onset_of_direct_absorption_at_10_per_μm_eV": 6.35, "direct_absorption_at_589_nm_per_μm": 0, "efficiency_of_an_ideal_solar_cell_0.5_μm_thick_by_direct_absorption_percent": 0.0}, "ground_state": {"method": "r²SCAN", "program": "dft", "energy_above_hull_meV_per_atom": 0, "magnetic_order": "none"}, "notes_on_the_results": {"notes": ["Every transition is moved up by 1.16 eV, which makes the least direct gap 5.53 eV, as in HSE06. That is also its band gap.", "The transition across r²SCAN's least direct gap, at Γ, is forbidden or nearly so: its Kane energy 2|p|²/m is under 0.01 eV. The first transition at that point whose mean Kane energy is 1 eV or more lies 0.59 eV higher.", "Direct absorption that is under 1 per μm, but can still matter in a thick piece, begins at the least direct gap of 5.53 eV.", "Some polarisation reaches 1 per μm at 6.02 eV, and at 6.12 eV all of them do, a spread of 0.09 eV. By axis, it is first reached at 6.02 eV across c and 6.12 eV along c.", "Up to 13 eV, the mean ε₂, smoothed by 0.1 eV, has peaks of 1.4 at 7.6 eV and 4.2 at 11.8 eV.", "The onsets share the error of HSE06's gap. In our tests on crystals other than halides to which it gave 4 to 6 eV, HSE06 missed 14 measured band gaps by 0.4 eV on average, nearly always too narrow, and 28 edges of absorption by as much, either way."]}, "run_times": {"this_property": ["HSE06 single point with band energies (26 atoms, 48 k-points, bands at 4 k-points): 58 s on 16 vCPUs (Intel Xeon).", "r²SCAN single point with independent-particle optics (26 atoms, 100 k-points, 134 bands, k·p interpolation between the k-points): 89 s on 4 vCPUs (Intel Xeon).", "r²SCAN single point with independent-particle optics (26 atoms, 100 k-points, 1 k-point for the optics, 39 empty bands): 30 s on 4 vCPUs (Intel Xeon).", "Together these used 23 vCPU-minutes."]}}